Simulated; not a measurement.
{"formula": "Ca2MgSn", "space_group": "Fm-3m", "property": "Mössbauer parameters", "of": {"nucleus": "119Sn"}, "method": {"name": "r²SCAN", "program": "dft", "known_error": "In our tests its isomer shifts missed 27 measured ones by 0.12 mm/s on average, and its splittings were typically a quarter off, and too large for tin(II)."}, "notes": ["The parameters are for atoms at rest. Velocities are for the γ ray of 23.87 keV.", "The isomer shift is against CaSnO₃ or SnO₂, from the density at the nucleus by a straight line that is fitted to the measured shifts of 27 sites. How well it ranks similar crystals hasn't been tested.", "The values leave out spin–orbit coupling."], "structure": {"cell": {"a": 7.688}, "sites": [["Ca", "8c", 0.25, 0.25, 0.25], ["Mg", "4a", 0, 0, 0], ["Sn", "4b", 0.5, 0.5, 0.5]], "relaxed_in": "r²SCAN", "starting_structure": "a calculated one from the Alexandria database"}, "values": {"sites": {"Sn": {"isomer_shift_mm_per_s": 1.94, "quadrupole_splitting_mm_per_s": 0}}}, "ground_state": {"method": "r²SCAN", "program": "dft", "energy_above_hull_meV_per_atom": 106, "magnetic_order": "none"}, "notes_on_the_results": {"notes": ["By Löwdin's projections, Sn's valence shell holds 1.50 s and 3.63 p electrons. These counts move charge from anions to cations, so they compare only between sites with like neighbours, and to about 0.03 electron. In a few test crystals an s electron was worth about +3.6 mm/s of shift, and a p electron −0.4."]}, "run_times": {"this_property": ["r²SCAN single point with electric field gradients, 2 runs (4 atoms): 14 s (15×15×15 k-mesh) and 27 s (21×21×21 k-mesh) on 4 vCPUs (Intel Xeon).", "r²SCAN single point (4 atoms, 12×12×12 k-mesh): 8 s on 4 vCPUs (Intel Xeon).", "Together these used 3.3 vCPU-minutes."]}}